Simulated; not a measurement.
{"material": "amorphous Sb₂₈Te₄₁S₃₁", "family": "selector and phase-change alloys", "design": {"base": "Te", "second": "S", "second_percent": 31, "third": "Sb", "third_percent": 28, "fourth": null, "fourth_percent": 0}, "nominal_atomic_percent": {"S": 31.0, "Sb": 28.0, "Te": 41.0}, "method": "A learned potential (a NEP) cooled 6 melts of about 100 atoms (starting temperature 1200 K) at 0.7 K/ps, under 0.3 GPa, and another, PET-MAD, annealed them. r²SCAN+rVV10 then relaxed each glass's atoms and volume at 0 K. The melts were cooled under a load, which was chosen to bring six trial glasses near their measured densities. So fast a quench leaves more disorder than a real glass has, and the composition may really crystallise or unmix. The cells were relaxed in r²SCAN+rVV10 at one k-point, without spin, first by VASP and then more tightly by our DFT code, which moved a cell's atoms by up to 1.65 Å. The density, the neighbours, the spectrum and HSE06's levels are our DFT code's, of the cells as it left them. The moduli, the formation energy and any dielectric constant are VASP's, of the cells as VASP had left them. A cell counts as relaxed if no force is over 0.15 eV/Å. A learned potential proposes how the ions follow a strain or a field, and directions in which it slides are pinned. That can leave one cell's modulus a fifth too high. The moduli are Voigt's averages, an upper bound. Neighbours are counted within 0.4 Å of the sum of their covalent radii but not across four-membered rings, and their means are over the atoms. The mean bond length averages each kind of bond's median. The formation energy is from the elements' crystals and molecules, whose runs had their own cutoff and k-meshes, with no correction. The electrons' responses are plain r²SCAN's. The spectrum is our DFT code's, of independent electrons on a 2×2×2 mesh, with the empty bands raised by HSE06's shift. Tauc's line is fitted where α is 100,000 to 400,000 per cm. The index is at 1550 nm, from that spectrum alone. The index leaves out the defects' absorption, below the Tauc gap or under 0.25 eV in r²SCAN. From that cut up to the foot of the range of Tauc's fit, or to 0.2 eV above the cut if that is higher, ε₂ is capped by a curve of Tauc's form, (1 − cut/E)², which is scaled to meet the spectrum there, so that ε₂ falls to zero with no step. That shape is a choice. The index's standard error holds the cut and the cap still. A nearly gapless cell's index can be a fifth from the others'. In plain r²SCAN the mean gap of the cells is 0.38 eV at Γ, but 0.24 eV on the spectrum's mesh, so a gap at Γ can overstate a cell's band gap.", "check_against_measurements": {"summary": "Against measurements on chalcogenide films and glasses, this method's mean error, and its root-mean-square error in a change, were: density 3% low and 4% (32 cases, and 1 with no value); Young's modulus 14% low and 20% (32 cases); index 7% high and 11% (18 cases); dielectric constant κ 4% high and 24% (8 cases, and 2 with no value); Tauc gap 22% low and 29% (27 cases). Over amorphous materials of all sorts, they were 1% high and 2% for 50 bond lengths, and 1% high and 13% for 53 coordination numbers. Between like materials the Tauc gap did no better than predicting no change. There were too few cases to judge dielectric constant κ. No formation energy or thermal conductivity was compared. The check didn't have the cap on the spectrum, or our DFT code's relaxation, spectra and levels, so the errors with those are untested.", "properties": {"density": {"bar": "met", "least_change_taken_as_resolved": "10%"}, "Young's modulus": {"bar": "missed, with an error in a change of 20%, against a bar of 13% and 44% for predicting no change", "least_change_taken_as_resolved": "22%"}, "refractive index": {"bar": "missed, with an error in a change of 11%, against a bar of 3.5% and 22% for predicting no change", "least_change_taken_as_resolved": "13%"}, "mean bond length": {"bar": "missed, with an error in a change of 2.7% among films, against a bar of 2% and 22% for predicting no change", "least_change_taken_as_resolved": "4%"}, "mean coordination number": {"bar": "missed, with an error in a change of 13% (15% among films), against a bar of 10% and 69% for predicting no change", "least_change_taken_as_resolved": "17%"}}, "failed": {"Tauc gap, between like materials": "an error in a change of 29%, against a bar of 9% and 24% for predicting no change"}}, "density_g_per_cm3": {"mean": 5.004, "standard_error": 0.011, "cells": 6}, "youngs_modulus_gpa": null, "refractive_index": {"mean": 3.686, "standard_error": 0.038, "cells": 6}, "tauc_gap_ev": {"mean": 0.907, "standard_error": 0.042, "cells": 6}, "mean_coordination": {"mean": 2.413, "standard_error": 0.036, "cells": 6}, "mean_bond_length_angstrom": {"mean": 2.659, "standard_error": 0.009, "cells": 6}, "formation_energy_ev_per_atom": {"mean": -0.064, "standard_error": 0.002, "cells": 6}, "reuss_lower_bound_on_youngs_modulus_gpa": null, "neighbours": {"S": {"Sb": {"number": 1.984, "median_distance_angstrom": 2.488}, "Te": {"number": 0.054, "median_distance_angstrom": 2.476}}, "Sb": {"S": {"number": 2.196, "median_distance_angstrom": 2.488}, "Te": {"number": 0.917, "median_distance_angstrom": 2.895}}, "Te": {"S": {"number": 0.041, "median_distance_angstrom": 2.476}, "Sb": {"number": 0.626, "median_distance_angstrom": 2.895}, "Te": {"number": 1.553, "median_distance_angstrom": 2.807}}}, "spectrum": {"note": "Near and below the gap it includes the defect states that so fast a quench leaves. There one cell's transition can dominate, and so coarse a mesh can exaggerate it. Points that those lowest transitions dominate are left out.", "photon_energy_ev": [0.9, 1.4, 1.9, 2.4, 2.9, 3.4, 3.9], "epsilon_2": [2.72, 4.501, 9.839, 13.037, 14.238, 13.648, 11.949]}, "each_cells_hse06_gap_between_levels_at_gamma_ev": [0.585, 0.872, 0.46, 0.632, 0.433, 0.33], "hse06_shift_of_the_spectrum_ev": 0.319, "each_cells_refractive_index": [3.714, 3.687, 3.578, 3.783, 3.779, 3.568], "notes_on_the_results": {"why_null": "Values of youngs_modulus_gpa and reuss_lower_bound_on_youngs_modulus_gpa that aren't known to be sound are left out.", "remarks": ["Cell 1 gave no response to a field. As VASP had left it, its ε∞ was very uneven or far too large, as a level in the gap can make it, and is left out.", "Cell 2 gave no response to a field. As VASP had left it, its gap in r²SCAN is under 0.25 eV, which is too narrow for a finite field.", "Cell 2 gave no elastic constants. The learned potential, which proposes the ions' moves, kept sliding into other minima.", "Cell 4 gave no response to a field. As VASP had left it, its ε∞ was very uneven or far too large, as a level in the gap can make it, and is left out.", "HSE06's highest filled and lowest empty levels at Γ may be a defect's.", "HSE06's shift is how much further apart it puts the six levels on each side of the gap, on average, than r²SCAN does.", "Tauc's line is fitted to the cells' mean r²SCAN spectrum of independent electrons, raised by HSE06's shift, where α is 100,000 to 400,000 cm⁻¹.", "The cells that have a spectrum have a mean density of 5.004 g/cm³.", "The index depends on the place and the shape of its cut. With a linear ramp from 0.2 eV below the cut to 0.2 eV above it, in place of the cap, it would be 3.798."]}, "run_times": ["melt and quench on a learned NEP in LAMMPS, and an anneal on PET-MAD-S 1.6, 6 runs (100 atoms): 739 to 1,071 s each on 4 vCPUs (AMD EPYC, Intel Xeon).", "r²SCAN+rVV10 relaxation in our DFT code, 6 runs (100 atoms): 64 to 264 s each on 8 vCPUs (AMD EPYC, Intel Xeon).", "r²SCAN optical spectrum and HSE06 levels in our DFT code, 6 runs (100 atoms): 102 to 127 s each on 16 vCPUs (AMD EPYC)."]}